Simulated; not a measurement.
{"formula": "PdAuBi4", "space_group": "P2_1/c", "property": "electric field gradients and quadrupole couplings", "method": {"name": "r²SCAN+rVV10", "program": "our DFT code", "known_error": "In our tests on 74 crystals, 83 quadrupole couplings of various elements lay typically 10% from the measured ones, and within 25% four times in five, though small ones can be far off."}, "notes": ["The gradients are for atoms at rest. Vzz is the tensor's principal value of largest size. A coupling is the size of eQVzz/h, for the isotope's tabulated quadrupole moment Q (Stone, IAEA, INDC(NDS)-0833, 2021, and for Bi arXiv:2503.19488). A site's number counts its element's sites in the structure's order. The gradients are calculated with harder PAW data than usual, which can change the gradients at elements other than Bi by about a tenth.", "Spin–orbit coupling is left out, which can move the gradients at and beside Au and Bi. In our tests it moved some heavy elements' by next to nothing, and Bi's in Bi₂Se₃ by over half.", "The gradient at Pd is what is left of large parts that cancel. In our repeats of gradients over 0.3 × 10²¹ V/m² that passed our other checks, our DFT code's and VASP's sizes differed by over a quarter at 3 of 36 sites of Pd and 12 of 55 of Pt."], "caution": "Some of these results are doubtful; see the notes after them.", "structure": {"cell": {"a": 6.831, "b": 6.836, "c": 6.833, "beta": 89.96}, "sites": [["Pd", "2a", 0, 0, 0], ["Au", "2d", 0.5, 0, 0.5], ["Bi", "4e", 0.1209, 0.133, 0.6335], ["Bi", "4e", 0.3639, 0.6253, 0.6243]], "relaxed_in": "r²SCAN+rVV10", "starting_structure": "a calculated one from the Alexandria database"}, "values": {"sites": {"Pd": {"Vzz_1e21_V_per_m2": -0.99, "asymmetry": 0.36, "isotope": "105Pd", "quadrupole_coupling_size_MHz": 15.8, "highest_NQR_line_MHz": 4.62}, "Au": {"Vzz_1e21_V_per_m2": null}, "Bi1": {"Vzz_1e21_V_per_m2": -14.1, "asymmetry": 0.88, "Vzz_axis": "at 31° to its shortest bond (to Pd)", "isotope": "209Bi", "quadrupole_coupling_size_MHz": 144, "highest_NQR_line_MHz": 22.4}, "Bi2": {"Vzz_1e21_V_per_m2": 13.7, "asymmetry": 0.84, "Vzz_axis": "at 89° to its shortest bond (to Pd)", "isotope": "209Bi", "quadrupole_coupling_size_MHz": 139, "highest_NQR_line_MHz": 21.8}}}, "ground_state": {"method": "r²SCAN+rVV10", "program": "our DFT code", "energy_above_hull_meV_per_atom": 18, "magnetic_order": "none"}, "notes_on_the_results": {"notes": ["In 10²¹ V/m², Vzz comes out as +1.7 (asymmetry 0.51) at Au. That isn't given as a value, since it changes much with the k-points.", "At Bi2, a coarser mesh of k-points changes the gradient by 5%.", "By Löwdin's projections, Bi1's p orbital along the axis of Vzz holds 1.10 electrons, and the two across it 1.04 each on average; Bi2's p orbital along the axis of Vzz holds 1.09 electrons, and the two across it 1.06 each on average. These counts move charge from anions to cations, so they compare only between sites with like neighbours, and to about 0.03 electron. In our tests an imbalance of under 0.2 electron followed the gradient poorly.", "At Pd, a coarser mesh of k-points may change the gradient by up to a quarter, or by 0.04 × 10²¹ V/m² where it is small.", "Where the asymmetry is near 1, Vzz's sign and axis say little."]}, "run_times": {"this_property": ["Our DFT code, r²SCAN+rVV10 single point with electric field gradients, 2 runs (12 atoms, 800 eV cutoff): 30 s (250 k-points) and 54 s (588 k-points) on 16 vCPUs (AMD EPYC).", "Our DFT code, r²SCAN+rVV10 single point (12 atoms, 250 k-points): 35 s on 16 vCPUs (Intel Xeon).", "Together these used 32 vCPU-minutes."]}}